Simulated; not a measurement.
{"series": "About 7.5 foreign atoms per nm² between two crystals of Si-terminated CoSi2(111)", "what_changes": "their element", "about": "These values are gathered from the members' own records, and the series may have further members that aren't given here. A pair of members is compared in the methods that have both. The methods disagree on it if two put it in opposite orders, each by more than any stated margin, and it's otherwise too close to tell if one is within that margin. Signs are counted likewise. A percentage is null where the mean size is within the margin. Agreement between methods doesn't show that they're right.", "quantities": [{"quantity": "the specific resistance at 300 K, in fΩ m²", "methods_and_checks": ["Landauer transmission at zero bias between perfect leads, by plane-wave DFT, with every method on one structure. The value is 1/G − (1/G₁ + 1/G₂)/2, where G₁ and G₂ are the ballistic conductances of the two leads alone. A join with foreign atoms is in the lowest form that was found with the conductors' faces free to rearrange, and not as a process would leave it. Leads of one conductor are aligned or twinned, so their clean join has no ordinary grain boundary and little or no resistance, whereas two conductors' has its own. Its values can differ twofold between nearly tied forms, or between repeats. This method missed its lab check. On sharp joins of 27 pairs of elemental metals, the main method differed from the resistances measured in cold, mostly sputtered multilayers by a factor of 1.8 on average, with 16 too high, and several off by over threefold. A magnet counted by a quarter of the sum of its two spins' resistances. Without the 4 pairs that mix most in those samples the mean factor was 1.6. Where two pairs' measurements differ by over 75%, it ordered them rightly 83% of the time. Through a layer of h-BN it was many orders of magnitude under the one measurement, whose transferred sheet may not have been in clean contact. We found no usable measurement for a conducting liner, a residue or a compound's join."], "members": [{"member": "B", "note": "It has 8.2 per nm². From the bottom up, the repeat's layers of atoms around the B are 5 Si / 5 Co / 5 Si / 5 B / 5 Si / 5 Co / 5 Si, with 0.8, 0.7, 1.2, 1.2, 0.7 and 0.8 Å between their mean heights. The plane there that the fewest bonds between the leads' atoms cross has 42% as many as in the lower crystal, counting a bond as fading from 2.37 to 2.65 Å.", "r²SCAN": 1.33, "PBEsol": 1.34, "LAK": 1.33}, {"member": "C", "note": "It has 8.2 per nm². From the bottom up, the repeat's layers of atoms around the C are 5 Si / 5 Co / 5 Si / 9 Si + 4 C + 4 Co (over 2.4 Å) / 5 Co + 4 Si + 1 C (over 0.9 Å) / 5 Si / 5 Si / 5 Co, with 0.8, 0.7, 2.4, 2.6, 1.2, 1.5 and 0.8 Å between their mean heights. Those foreign atoms have 4 bonds to each other. The plane there that the fewest bonds between the leads' atoms cross has 93% as many as in the lower crystal, counting a bond as fading from 2.37 to 2.65 Å. Other forms, in r²SCAN: 0.886 (0.04 J/m² higher) and 1.78 (0.08 J/m² higher).", "r²SCAN": 1.02, "PBEsol": 0.991, "LAK": 1.04}, {"member": "Cl", "note": "It has 8.2 per nm². From the bottom up, the repeat's layers of atoms around the Cl are 5 Co / 5 Si / 5 Cl / 5 Si / 5 Co + 5 Si, with 0.7, 3.1, 2.1 and 1.1 Å between their mean heights. One plane there is crossed by no bond of under 2.65 Å between the leads' atoms. The upper CoSi2 is distorted. In each repeat 5 Si sites, up to 1.5 Å beneath its perfect face, have no such atom within 0.8 Å. The nearest Si to the worst of them is 0.84 Å away, at about the same depth. Other forms, in r²SCAN: 90.7 (0.00 J/m² higher), 61.3 (0.11 J/m² higher, the lowest with whole leads), 63.4 (0.11 J/m² higher, with whole leads) and 67.7 (0.14 J/m² higher, with whole leads).", "r²SCAN": 99.4, "PBEsol": 77.4, "LAK": 116.0}, {"member": "F", "note": "It has 8.2 per nm². From the bottom up, the repeat's layers of atoms around the F are 10 Si + 5 Co (over 1.5 Å) / 2 Co / 5 F + 4 Si / 10 Si + 5 Co (over 1.6 Å), with 1.6, 0.9 and 2.4 Å between their mean heights. The plane there that the fewest bonds between the leads' atoms cross has 78% as many as in the lower crystal, counting a bond as fading from 2.37 to 2.65 Å. Other forms, in r²SCAN: 4.06 (0.06 J/m² higher) and 3.75 (0.07 J/m² higher).", "r²SCAN": 5.94, "PBEsol": 5.47, "LAK": 6.31}, {"member": "H", "note": "It has 8.2 per nm². From the bottom up, the repeat's layers of atoms around the H are 5 Si / 5 Co / 5 Si / 5 Si / 4 Co + 3 H + 3 Si / 2 H / 5 Co + 5 Si (over 0.7 Å) / 5 Si / 5 Si, with 0.8, 0.7, 1.5, 1.1, 0.9, 1.3, 1.1 and 1.5 Å between their mean heights. The plane there that the fewest bonds between the leads' atoms cross has 100% as many as in the lower crystal, counting a bond as fading from 2.37 to 2.65 Å. Other forms, in r²SCAN: 0.538 (0.01 J/m² higher) and 0.517 (0.01 J/m² higher).", "r²SCAN": 2.52, "PBEsol": 2.33, "LAK": 2.69}, {"member": "N", "note": "It has 8.2 per nm². From the bottom up, the repeat's layers of atoms around the N are 2 Co / 10 Si + 5 Co (over 1.5 Å) / 5 N + 4 Si / 5 Co + 5 Si (over 1.0 Å) / 5 Si, with 1.6, 2.5, 2.0 and 1.1 Å between their mean heights. The plane there that the fewest bonds between the leads' atoms cross has 32% as many as in the lower crystal, counting a bond as fading from 2.37 to 2.65 Å. In r²SCAN, PBEsol and LAK: a crystal's potential in the slab strays from its bulk's by over 0.15 eV somewhere, so the slab may be too short. Other forms, in r²SCAN: 9.56 (0.00 J/m² higher) and 8.01 (0.07 J/m² higher).", "r²SCAN": 6.92, "PBEsol": 6.07, "LAK": 7.56}, {"member": "O", "note": "It has 8.2 per nm². From the bottom up, the repeat's layers of atoms around the O are 5 Si / 5 Si / 5 Co + 5 Si (over 1.0 Å) / 5 O + 4 Si + 2 Co (over 1.7 Å) / 5 Co + 5 Si (over 1.1 Å) / 5 Si / 5 Si, with 1.5, 1.2, 2.2, 2.1, 1.1 and 1.5 Å between their mean heights. The plane there that the fewest bonds between the leads' atoms cross has 48% as many as in the lower crystal, counting a bond as fading from 2.37 to 2.65 Å. Other forms, in r²SCAN: 6.06 (0.02 J/m² higher) and 3.97 (0.02 J/m² higher).", "r²SCAN": 4.71, "PBEsol": 4.38, "LAK": 5.08}, {"member": "S", "note": "It has 8.2 per nm². From the bottom up, the repeat's layers of atoms around the S are 5 Si / 5 Co + 5 Si / 5 S / 5 Co + 5 Si / 5 Si, with 1.1, 2.0, 2.0 and 1.1 Å between their mean heights. One plane there is crossed by no bond of under 2.65 Å between the leads' atoms. Other forms, in r²SCAN: 4.15 (0.13 J/m² higher).", "r²SCAN": 5.36, "PBEsol": 4.44, "LAK": 6.2}], "agreement": {"margin": 0.02, "all methods": {"on_each_member's_sign": {"agree": 8, "disagree": 0}, "on_each_pair's_order": {"agree": 28, "disagree": 0}}, "PBEsol against r²SCAN": {"on_each_member's_sign": {"agree": 8, "disagree": 0}, "on_each_pair's_order": {"agree": 28, "disagree": 0}, "mean_difference": -3.1, "mean_absolute_difference_as_percent_of_the_mean_size": 19.5, "mean_absolute_difference_in_changes_between_members_as_percent_of_their_mean_size": 22.1}, "LAK against r²SCAN": {"on_each_member's_sign": {"agree": 8, "disagree": 0}, "on_each_pair's_order": {"agree": 28, "disagree": 0}, "mean_difference": 2.38, "mean_absolute_difference_as_percent_of_the_mean_size": 14.9, "mean_absolute_difference_in_changes_between_members_as_percent_of_their_mean_size": 16.7}}}, {"quantity": "the least work of separation that was found, with the foreign atoms free to take either face, in J/m²", "methods_and_checks": ["Plane-wave DFT, at 0 K, with the other methods as single points. A join with foreign atoms is in the lowest form that was found with the conductors' faces free to rearrange, and not as a process would leave it. Leads of one conductor are aligned or twinned, so their clean join has no ordinary grain boundary and little or no resistance, whereas two conductors' has its own. Its values can differ twofold between nearly tied forms, or between repeats. The work of separation is the least that was found for a cut at the join, with the foreign atoms free to take any place on either face, so a fast crack may need more. The leads' atoms only relax after each such move, though that can rebuild a face. None comes from or goes to the bulk on parting, so the faces keep any vacancies of the join. Works of adhesion missed our lab check, on 12 similar pairs, nearly all with Cu. Clean cells at 0 K differed from the measurements, most of which were made hot, by 99% of their size on average (10 too high)."], "members": [{"member": "B", "note": "It has 8.2 per nm². From the bottom up, the repeat's layers of atoms around the B are 5 Si / 5 Co / 5 Si / 5 B / 5 Si / 5 Co / 5 Si, with 0.8, 0.7, 1.2, 1.2, 0.7 and 0.8 Å between their mean heights. The plane there that the fewest bonds between the leads' atoms cross has 42% as many as in the lower crystal, counting a bond as fading from 2.37 to 2.65 Å. On parting, 1 Si of the leads moved by over 1 Å (up to 3.0), and the work includes whatever that rebuilding gains.", "r²SCAN": 2.98, "PBEsol": 3.03, "RPBE": 2.29}, {"member": "C", "note": "It has 8.2 per nm². From the bottom up, the repeat's layers of atoms around the C are 5 Si / 5 Co / 5 Si / 9 Si + 4 C + 4 Co (over 2.4 Å) / 5 Co + 4 Si + 1 C (over 0.9 Å) / 5 Si / 5 Si / 5 Co, with 0.8, 0.7, 2.4, 2.6, 1.2, 1.5 and 0.8 Å between their mean heights. Those foreign atoms have 4 bonds to each other. The plane there that the fewest bonds between the leads' atoms cross has 93% as many as in the lower crystal, counting a bond as fading from 2.37 to 2.65 Å.", "r²SCAN": 2.79, "PBEsol": 2.9, "RPBE": 2.11}, {"member": "Cl", "note": "It has 8.2 per nm². From the bottom up, the repeat's layers of atoms around the Cl are 5 Co / 5 Si / 5 Cl / 5 Si / 5 Co + 5 Si, with 0.7, 3.1, 2.1 and 1.1 Å between their mean heights. One plane there is crossed by no bond of under 2.65 Å between the leads' atoms. The upper CoSi2 is distorted. In each repeat 5 Si sites, up to 1.5 Å beneath its perfect face, have no such atom within 0.8 Å. The nearest Si to the worst of them is 0.84 Å away, at about the same depth. A small or negative work, as in r²SCAN, PBEsol and RPBE, is unsure, since these methods have no long-range dispersion and only r²SCAN relaxed the gap. A negative one can mean that the rearranged halves lie lower, or that the faces repel at that gap in that method.", "r²SCAN": 0.11, "PBEsol": 0.09, "RPBE": -0.06}, {"member": "F", "note": "It has 8.2 per nm². From the bottom up, the repeat's layers of atoms around the F are 10 Si + 5 Co (over 1.5 Å) / 2 Co / 5 F + 4 Si / 10 Si + 5 Co (over 1.6 Å), with 1.6, 0.9 and 2.4 Å between their mean heights. The plane there that the fewest bonds between the leads' atoms cross has 78% as many as in the lower crystal, counting a bond as fading from 2.37 to 2.65 Å.", "r²SCAN": 0.88, "PBEsol": 1.04, "RPBE": 0.24}, {"member": "H", "note": "It has 8.2 per nm². From the bottom up, the repeat's layers of atoms around the H are 5 Si / 5 Co / 5 Si / 5 Si / 4 Co + 3 H + 3 Si / 2 H / 5 Co + 5 Si (over 0.7 Å) / 5 Si / 5 Si, with 0.8, 0.7, 1.5, 1.1, 0.9, 1.3, 1.1 and 1.5 Å between their mean heights. The plane there that the fewest bonds between the leads' atoms cross has 100% as many as in the lower crystal, counting a bond as fading from 2.37 to 2.65 Å.", "r²SCAN": 2.38, "PBEsol": 2.58, "RPBE": 1.75}, {"member": "N", "note": "It has 8.2 per nm². From the bottom up, the repeat's layers of atoms around the N are 2 Co / 10 Si + 5 Co (over 1.5 Å) / 5 N + 4 Si / 5 Co + 5 Si (over 1.0 Å) / 5 Si, with 1.6, 2.5, 2.0 and 1.1 Å between their mean heights. The plane there that the fewest bonds between the leads' atoms cross has 32% as many as in the lower crystal, counting a bond as fading from 2.37 to 2.65 Å.", "r²SCAN": 2.12, "PBEsol": 2.24, "RPBE": 1.55}, {"member": "O", "note": "It has 8.2 per nm². From the bottom up, the repeat's layers of atoms around the O are 5 Si / 5 Si / 5 Co + 5 Si (over 1.0 Å) / 5 O + 4 Si + 2 Co (over 1.7 Å) / 5 Co + 5 Si (over 1.1 Å) / 5 Si / 5 Si, with 1.5, 1.2, 2.2, 2.1, 1.1 and 1.5 Å between their mean heights. The plane there that the fewest bonds between the leads' atoms cross has 48% as many as in the lower crystal, counting a bond as fading from 2.37 to 2.65 Å. On parting, 1 Si of the leads moved by over 1 Å (up to 2.8), and the work includes whatever that rebuilding gains.", "r²SCAN": 1.66, "PBEsol": 1.88, "RPBE": 0.99}, {"member": "S", "note": "It has 8.2 per nm². From the bottom up, the repeat's layers of atoms around the S are 5 Si / 5 Co + 5 Si / 5 S / 5 Co + 5 Si / 5 Si, with 1.1, 2.0, 2.0 and 1.1 Å between their mean heights. One plane there is crossed by no bond of under 2.65 Å between the leads' atoms.", "r²SCAN": 0.98, "PBEsol": 1.1, "RPBE": 0.42}], "agreement": {"margin": 0.05, "all methods": {"on_each_member's_sign": {"agree": 7, "disagree": 1}, "on_each_pair's_order": {"agree": 28, "disagree": 0}}, "PBEsol against r²SCAN": {"on_each_member's_sign": {"agree": 8, "disagree": 0}, "on_each_pair's_order": {"agree": 28, "disagree": 0}, "mean_difference": 0.12, "mean_absolute_difference_as_percent_of_the_mean_size": 7.2, "mean_absolute_difference_in_changes_between_members_as_percent_of_their_mean_size": 7.5}, "RPBE against r²SCAN": {"on_each_member's_sign": {"agree": 7, "disagree": 1}, "on_each_pair's_order": {"agree": 28, "disagree": 0}, "mean_difference": -0.576, "mean_absolute_difference_as_percent_of_the_mean_size": 33.2, "mean_absolute_difference_in_changes_between_members_as_percent_of_their_mean_size": 13.3}}}]}